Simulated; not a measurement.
{"formula": "Ta2VPt3", "space_group": "Pmma", "property": "magnetic ground state among collinear orders", "method": {"name": "r²SCAN", "program": "dft", "known_error": "On metals of V to Ni other than oxides and halides in our tests, it told rightly whether a magnet has a net moment or is an antiferromagnet in 82 of 96, made strong magnets' net moments 14% too large on average, and gave moments to 13 of 22 that have no magnetic order. Its competing phases and elements may have used any of our builds. Put on one zero, their energies agreed within 0.13 meV per atom in nine of ten, but about one magnetic run in fifty ended in another state."}, "notes": ["The moments are spins alone, and a site's is that within a sphere whose radius is about 0.4 of its atom's shortest bond.", "The values with spin–orbit coupling rest on a further run, with no atom moved and the spins started along c. All the others leave it out.", "Plain r²SCAN's moments in the antiferromagnetic metals that we tested were about right where the measured ones are large, but 1 to 2 μB too high where those are about 2 μB or less. Plain r²SCAN also gives moments, small or large, to many metals that have no magnetic order."], "caution": "Some of these results are doubtful; see the notes after them.", "structure": {"cell": {"a": 13.721, "b": 2.78, "c": 4.92}, "sites": [["Ta", "4i", 0.0861, 0, 0.1688], ["V", "2e", 0.25, 0, 0.5031], ["Pt", "2f", 0.25, 0.5, 0.9961], ["Pt", "4j", 0.0842, 0.5, 0.6625]], "relaxed_in": "r²SCAN", "starting_structure": "a calculated one, made by putting other elements into a structure from the Materials Project or the Crystallography Open Database and relaxing it with the learned potential PET-OMat"}, "values": {"magnetic_order": "antiferromagnetic", "kind_of_order_is_decided_in_this_method": true, "net_moment_μB_per_formula_unit": 0.0, "site_moments_μB": {"Ta": [0.06, -0.06], "V": [1.67, -1.67]}, "with_spin_orbit": {"sizes_of_spin_moments_μB": {"V": 1.66}}, "without_it_on_the_same_k_points": {"sizes_of_spin_moments_μB": {"V": 1.67}}, "list_of_orders": [{"order": "the ground state's order (spins opposed in all of the V–V pairs at 2.79 Å, all at 4.91 Å and all at 6.85 Å)", "energy_meV_per_magnetic_atom": -115}, {"order": "spins opposed in all of the V–V pairs at 2.79 Å, none at 4.91 Å and none at 6.85 Å", "energy_meV_per_magnetic_atom": -92}, {"order": "spins opposed in all of the V–V pairs at 2.79 Å, all at 4.91 Å and half at 6.85 Å", "energy_meV_per_magnetic_atom": -76}, {"order": "spins opposed in all of the V–V pairs at 2.79 Å, none at 4.91 Å and half at 6.85 Å", "energy_meV_per_magnetic_atom": -61}, {"order": "parallel spins", "energy_meV_per_magnetic_atom": 0}]}, "ground_state": {"method": "r²SCAN", "program": "dft", "energy_above_hull_meV_per_atom": 0}, "notes_on_the_results": {"notes": ["By their coarse meshes of k-points, the list's energies can be several meV off.", "Spins are opposed in all of the V–V pairs at 2.78 Å.", "This is the lowest state found from 15 collinear starts. The list's distances and energies, per V, are from rougher runs with fewer k-points, on the structure relaxed from parallel spins. With the two compared states relaxed and with the full k-points, this state lies 116 meV per V below parallel spins. The list leaves out further states, from −40 up."]}}